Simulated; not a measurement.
{"reaction": "Mo(iPr-amd)3 → Mo(iPr-amd)2 + iPr-amd", "what": "Loss of iPr-amd from tris(N,N'-diisopropylacetamidinato)molybdenum as a radical, in the gas", "ligands": {"iPr-amd": "N,N'-diisopropylacetamidinato"}, "about": "Each species is calculated as one uncharged molecule in vacuum, in its lowest form found, whatever its form in a real solid, liquid or vapour. Molecules are chosen to fill series, and some have never been made.", "series": ["Loss of iPr-amd from M(iPr-amd)3 as a radical, in the gas", "Loss of X from MoX3 as a radical, in the gas"], "method": {"program": "The DFT code, in Gaussian basis sets, with all electrons and scalar relativity (X2C).", "structures": "Shapes, conformers and spins were searched with the learned potential OrbMol-v2. The lowest few of each spin were then relaxed in PBE0-D3(BJ), which also gave the harmonic vibrations. That used x2c-TZVPPall on C and H, and the energies' basis on other atoms.", "energies": "Single points on those structures, each with a search for lower electronic states, in x2c-TZVPPall (quadruple zeta from K on) with added diffuse functions, and with no counterpoise correction. Open shells are unrestricted, and so is a singlet where that lowers it. Each species has the spin that is lowest in ωB97M-V, which is the main method. ωB97M(2) is a double hybrid. Its second-order term can fail badly for a partly filled d shell, above all in the first row.", "thermal_terms": "An ideal gas at 1 bar, of rigid rotors with PBE0-D3(BJ)'s unscaled harmonic vibrations. The entropy of modes under about 100 cm⁻¹ is damped by Grimme's formula. Only one conformer counts, so entropies and free energies of floppy molecules are rough. All the methods share these terms, and the spin–orbit shift.", "charges_and_bond_orders": "Intrinsic charges and spin populations come from the DFT code's own form of intrinsic atomic orbitals, and bond orders are Wiberg–Mayer indices in similar orbitals.", "spin_orbit_coupling": "Its shift is that of self-consistent two-component PBE0, in a triple-zeta basis with spin–orbit core potentials on heavy atoms. A light degenerate radical has its first-order lowering instead, and a free F, Cl or Br atom has its hydride's shift plus that lowering (an atom's from the DFT code's built-in PBE atom)."}, "check_against_measurements": "This reaction counts as unchecked, as the check had too few cases like it. On 30 measured transition metals' bond enthalpies (nearly all to F, Cl or methyl, and none of them to Zr or Hf), ωB97M-V is off by a mean of 18 kJ/mol (4.8%), and passes the marks that were set beforehand.", "check_of_the_search": "Of 139 random reactions that were searched again, with 2.5 times the effort and other random starts, 0 of 263 species and 2 of 32 saddles came out over 4 kJ/mol lower. The largest fall in a barrier was 41 kJ/mol (13%). The reaction enthalpies moved by a mean of 0.1 kJ/mol (0.04%). That leaves out 1 whose repeat hadn't ended.", "products_less_reactants": {"enthalpy_at_298_K_kJ_per_mol": {"ωB97M-V": 391.3, "PBE0-D3(BJ)": 359.6, "r²SCAN-D4": 364.0, "ωB97M(2)": 394.6}, "agreement": "The 4 values agree on its sign. They span 35 kJ/mol, or 9% of ωB97M-V's.", "its_parts_kJ_per_mol": {"ωB97M-V electronic energy": 402.2, "spin–orbit shift": -0.1, "PBE0-D3(BJ) zero-point energy": -12.7, "heating to 298 K": 1.9}, "PBE0-D3(BJ)_entropy_at_298_K_J_per_mol_K": 255, "ωB97M-V_Gibbs_energy_at_1_bar_kJ_per_mol": {"298 K": 315, "500 K": 263, "700 K": 211}, "D3(BJ)_dispersion's_part_of_PBE0's_value_kJ_per_mol": 71.6}, "the_broken_bond_in_PBE0-D3(BJ)": {"ligand": "iPr-amd", "binds": "by 2 of its 2 possible donor atoms", "distances_Å": {"Mo–N": [2.177, 2.185]}, "sum_of_those_bonds'_orders": 0.89, "ligand's_intrinsic_charge_e": -0.41, "ligand's_Bader_charge_e": -0.62, "electronic_energy_to_part_the_unrelaxed_fragments_kJ_per_mol": 517, "their_relaxation_afterwards_kJ_per_mol": {"the rest": -116, "the ligand": -31}}, "ceilings_on_the_rate": {"method": "A rough ceiling, as no path was searched: the equilibrium constant, times the rate at which the two products would rejoin if every collision of hard spheres 5 Å across did so, and at most kT/h. A barrier to rejoining, a change of spin or the need to line up makes the real rate lower, perhaps by powers of ten. It's the forward rate alone, in the high-pressure limit, so a small molecule at a reactor's pressure can be far slower, and a surface far faster. The rates aren't checked against measurements, and an error of 10 kJ/mol changes one 8-fold at 300 °C. The methods share their entropies, whose error can be tenfold too, and isn't in the spread.", "200 °C": {"log10_of_the_rate_per_s": {"ωB97M-V": -20.2, "PBE0-D3(BJ)": -16.7, "r²SCAN-D4": -17.2, "ωB97M(2)": -20.6}, "spread_across_methods_in_powers_of_ten": 3.9, "in_ωB97M-V": {"set_by": "the products' parting", "ΔH_kJ_per_mol": 390, "log10_of_the_prefactor_of_exp(−ΔH/RT)_per_s": 22.8}}, "300 °C": {"log10_of_the_rate_per_s": {"ωB97M-V": -12.7, "PBE0-D3(BJ)": -9.8, "r²SCAN-D4": -10.2, "ωB97M(2)": -13.0}, "spread_across_methods_in_powers_of_ten": 3.2, "in_ωB97M-V": {"set_by": "the products' parting", "ΔH_kJ_per_mol": 388, "log10_of_the_prefactor_of_exp(−ΔH/RT)_per_s": 22.7}}, "400 °C": {"log10_of_the_rate_per_s": {"ωB97M-V": -7.4, "PBE0-D3(BJ)": -5.0, "r²SCAN-D4": -5.3, "ωB97M(2)": -7.7}, "spread_across_methods_in_powers_of_ten": 2.7, "in_ωB97M-V": {"set_by": "the products' parting", "ΔH_kJ_per_mol": 387, "log10_of_the_prefactor_of_exp(−ΔH/RT)_per_s": 22.6}}}, "species": [{"species": "Mo(iPr-amd)3", "name": "tris(N,N'-diisopropylacetamidinato)molybdenum", "formula": "C24H51MoN6", "spin": "quartet", "⟨S²⟩_in_ωB97M-V": 3.762, "spins_tried": ["doublet", "quartet"], "electronic_energies_of_other_low_spins_over_this_one_kJ_per_mol": {"broken-symmetry doublet (a mixture of spins, with ⟨S²⟩ = 1.75 in ωB97M-V)": {"ωB97M-V": 87.5, "PBE0-D3(BJ)": 85.7, "r²SCAN-D4": 83.6, "ωB97M(2)": 85.9}}, "starts_relaxed": {"by the learned potential": 78, "by DFT, until clearly higher": 3}, "in_PBE0-D3(BJ)": {"bonds_to_the_centre": [{"ligand": "iPr-amd", "count": 2, "binds": "by 2 of its 2 possible donor atoms", "distances_Å": {"Mo–N": [2.158, 2.178]}, "sum_of_those_bonds'_orders": 0.92, "ligand's_intrinsic_charge_e": -0.39}, {"ligand": "iPr-amd", "count": 1, "binds": "by 2 of its 2 possible donor atoms", "distances_Å": {"Mo–N": [2.177, 2.185]}, "sum_of_those_bonds'_orders": 0.89, "ligand's_intrinsic_charge_e": -0.41}], "angles_degrees": {"N–Mo–N": [60, 61, 91, 93, 102, 104, 109, 110, 157, 162, 163]}, "centre's_charge_e": {"intrinsic": 1.2, "Bader": 1.84}, "centre's_intrinsic_spin_population": 2.83, "dipole_moment_D": 0.08, "highest_filled_level_eV": -4.26, "orbital_gap_eV": 4.0, "zero_point_energy_kJ_per_mol": 1927.8, "entropy_at_298_K_J_per_mol_K": 972, "strongest_harmonic_infrared_bands_[cm⁻¹,km/mol]": [[1259, 221], [1462, 237], [1576, 1161], [3053, 180], [3129, 393]], "atoms_Å": "Mo 0.000 0.000 0.000; C -0.780 1.785 3.899; C -0.323 0.421 3.393; C 1.188 0.304 3.470; N -0.751 0.175 2.037; C -1.962 -0.254 1.711; C -3.082 -0.481 2.682; N -2.063 -0.483 0.414; C -3.251 -0.951 -0.252; C -3.022 -2.342 -0.831; C -3.660 0.021 -1.350; H -0.347 2.577 3.284; H -1.866 1.885 3.853; H -0.465 1.945 4.933; H -0.745 -0.346 4.059; H 1.539 0.464 4.491; H 1.516 -0.679 3.131; H 1.653 1.048 2.822; H -3.901 0.214 2.485; H -2.756 -0.339 3.709; H -3.477 -1.493 2.582; H -4.076 -1.015 0.466; H -2.813 -3.067 -0.043; H -3.894 -2.684 -1.392; H -2.163 -2.321 -1.505; H -4.535 -0.348 -1.891; H -3.898 0.999 -0.932; H -2.839 0.145 -2.058; C -0.258 -3.230 1.969; C 0.875 -3.180 0.955; C 0.590 -4.107 -0.219; N 1.089 -1.823 0.516; C 2.276 -1.260 0.356; C 3.593 -1.963 0.504; N 2.176 0.018 0.021; C 3.319 0.848 -0.274; C 3.651 1.765 0.897; C 3.075 1.658 -1.538; H -1.178 -2.857 1.520; H -0.032 -2.609 2.836; H -0.426 -4.255 2.307; H 1.774 -3.551 1.463; H -0.303 -3.774 -0.751; H 0.421 -5.132 0.122; H 1.422 -4.111 -0.924; H 3.475 -2.982 0.862; H 4.104 -2.005 -0.460; H 4.243 -1.425 1.196; H 4.195 0.213 -0.457; H 2.802 2.417 1.114; H 4.516 2.394 0.670; H 3.872 1.188 1.796; H 2.200 2.296 -1.407; H 3.936 2.291 -1.763; H 2.889 1.005 -2.391; C 0.252 3.874 0.370; C -0.877 3.248 -0.438; C -2.165 3.227 0.372; N -0.519 1.914 -0.846; C -0.334 1.529 -2.096; C -0.457 2.449 -3.273; N -0.009 0.246 -2.167; C 0.334 -0.428 -3.397; C 1.214 -1.625 -3.083; C -0.902 -0.864 -4.175; H 1.159 3.971 -0.228; H -0.027 4.865 0.737; H 0.482 3.241 1.230; H -1.045 3.872 -1.324; H -2.419 4.229 0.728; H -2.994 2.852 -0.228; H -2.047 2.570 1.235; H -1.482 2.814 -3.364; H 0.191 3.319 -3.148; H -0.190 1.953 -4.201; H 0.919 0.247 -4.038; H 2.113 -1.314 -2.550; H 0.677 -2.326 -2.443; H 1.506 -2.143 -3.999; H -1.489 -1.569 -3.582; H -1.545 -0.014 -4.411; H -0.623 -1.354 -5.111"}}, {"species": "Mo(iPr-amd)2", "name": "bis(N,N'-diisopropylacetamidinato)molybdenum", "formula": "C16H34MoN4", "spin": "quintet", "⟨S²⟩_in_ωB97M-V": 6.01, "spins_tried": ["singlet", "triplet", "quintet"], "electronic_energies_of_other_low_spins_over_this_one_kJ_per_mol": {"broken-symmetry singlet (a mixture of spins, with ⟨S²⟩ = 0.22 in ωB97M-V)": {"ωB97M-V": 55.3, "PBE0-D3(BJ)": 67.3, "r²SCAN-D4": 51.8, "ωB97M(2)": 25.4}, "triplet": {"ωB97M-V": 73.4, "PBE0-D3(BJ)": 73.2, "r²SCAN-D4": 57.5, "ωB97M(2)": 56.7}}, "starts_relaxed": {"by the learned potential": 202, "by DFT, until clearly higher": 7}, "in_PBE0-D3(BJ)": {"bonds_to_the_centre": [{"ligand": "iPr-amd", "count": 2, "binds": "by 2 of its 2 possible donor atoms", "distances_Å": {"Mo–N": [2.179, 2.184]}, "sum_of_those_bonds'_orders": 0.89, "ligand's_intrinsic_charge_e": -0.43}], "angles_degrees": {"N–Mo–N": [60, 119, 120, 176]}, "centre's_charge_e": {"intrinsic": 0.86, "Bader": 1.32}, "centre's_intrinsic_spin_population": 3.91, "dipole_moment_D": 0.05, "highest_filled_level_eV": -4.25, "orbital_gap_eV": 3.6, "zero_point_energy_kJ_per_mol": 1282.3, "entropy_at_298_K_J_per_mol_K": 760, "strongest_harmonic_infrared_bands_[cm⁻¹,km/mol]": [[1258, 141], [1463, 170], [1571, 1030], [3121, 162], [3128, 197]], "atoms_Å": "Mo 0.000 0.000 0.000; C 2.501 0.682 -2.965; C 2.757 1.285 -1.589; C 3.845 0.529 -0.843; N 1.543 1.307 -0.811; C 0.836 2.410 -0.609; C 1.278 3.765 -1.080; N -0.295 2.164 0.034; C -1.224 3.186 0.451; C -1.803 2.828 1.809; C -2.320 3.393 -0.588; H 2.099 -0.329 -2.865; H 3.419 0.630 -3.555; H 1.768 1.275 -3.517; H 3.118 2.309 -1.736; H 4.775 0.512 -1.416; H 4.039 0.993 0.125; H 3.538 -0.502 -0.664; H 0.535 4.529 -0.870; H 2.216 4.054 -0.602; H 1.451 3.749 -2.157; H -0.693 4.138 0.577; H -2.497 3.597 2.154; H -2.342 1.881 1.757; H -1.007 2.719 2.548; H -2.852 2.457 -0.766; H -3.042 4.145 -0.259; H -1.894 3.717 -1.540; C 2.473 -2.865 1.094; C 1.427 -3.121 0.014; C 2.047 -3.113 -1.374; N 0.368 -2.146 0.092; C -0.824 -2.415 0.604; C -1.230 -3.786 1.061; N -1.590 -1.336 0.677; C -2.961 -1.350 1.126; C -3.058 -1.032 2.613; C -3.781 -0.380 0.293; H 3.297 -3.579 1.027; H 2.880 -1.857 0.992; H 2.028 -2.943 2.088; H 1.016 -4.123 0.179; H 1.292 -3.329 -2.132; H 2.471 -2.133 -1.596; H 2.844 -3.855 -1.452; H -2.219 -3.789 1.508; H -1.227 -4.488 0.225; H -0.522 -4.159 1.803; H -3.393 -2.345 0.965; H -4.098 -1.010 2.948; H -2.608 -0.059 2.821; H -2.521 -1.777 3.204; H -3.399 0.636 0.401; H -3.730 -0.645 -0.764; H -4.828 -0.384 0.605"}}, {"species": "iPr-amd", "name": "the neutral radical of the N,N'-diisopropylacetamidinato ligand", "formula": "C8H17N2", "smiles": "CC([N]C(C)C)=NC(C)C", "spin": "doublet", "⟨S²⟩_in_ωB97M-V": 0.785}], "run_times": ["search over shapes, conformers and spins, with the learned potential OrbMol-v2, 3 runs (27 to 82 atoms): 97 to 2,711 s each on 4 vCPUs (AMD EPYC).", "PBE0-D3(BJ) relaxations and vibrations, in the DFT code (82 atoms): 526 s on one H200.", "single points in four functionals, with PBE0's charges and bond orders, in the DFT code, 2 runs (82 atoms): 82 to 204 s each on one H200.", "PBE0-D3(BJ) relaxations and vibrations, in the DFT code (55 atoms): 6,608 s on 32 vCPUs (AMD EPYC).", "single points in four functionals, with PBE0's charges and bond orders, in the DFT code, 3 runs (55 atoms): 725 to 854 s each on 32 vCPUs (AMD EPYC, Intel Xeon).", "PBE0-D3(BJ) relaxations and vibrations, in the DFT code (27 atoms): 157 s on 8 vCPUs (AMD EPYC).", "single points in four functionals, with PBE0's charges and bond orders, in the DFT code (27 atoms): 99 s on 8 vCPUs (AMD EPYC).", "PBE0 single points without and with spin–orbit coupling, in the DFT code (82 atoms): 524 s on 32 vCPUs (Intel Xeon).", "PBE0 single points without and with spin–orbit coupling, in the DFT code (55 atoms): 387 s on 16 vCPUs (AMD EPYC).", "PBE0 single points without and with spin–orbit coupling, in the DFT code (27 atoms): 185 s on 8 vCPUs (AMD EPYC).", "PBE0-D3(BJ) single points of the two unrelaxed fragments, in the DFT code (55 atoms): 53 s on 32 vCPUs (AMD EPYC)."]}